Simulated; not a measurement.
{"formula": "LiSc2Cl6", "space_group": "R3", "property": "Bader charges", "method": {"name": "r²SCAN, with Bader's analysis of the density", "program": "our DFT code", "known_error": "In our tests on over 100 crystals, our DFT code's and VASP's mean charges of an element differed by 0.01 e in the median, and by about 0.3 e at most, in perchlorates, where our DFT code's match a calculation with all the electrons."}, "notes": ["A Bader charge is not an oxidation state: in a salt it's usually smaller, and in an alloy it also counts how the atoms share the space.", "Our own script averages the atoms' charges, and gives any maximum of the density on a bond between two like atoms of a non-metal or metalloid to those atoms.", "The remaining notes are on the crystal's structure and ground state.", "r²SCAN can choose the wrong magnetic order, or give one to a crystal that really has none."], "caution": "The crystal's structure or ground state is in some doubt; see the notes after the results.", "structure": {"cell": {"a": 6.416, "c": 17.516}, "sites": [["Li", "3a", 0, 0, 0], ["Sc", "3a", 0, 0, 0.329], ["Sc", "3a", 0, 0, 0.5012], ["Cl", "9b", -0.0028, 0.3336, 0.2497], ["Cl", "9b", 0.0236, 0.6788, 0.081]], "relaxed_in": "r²SCAN", "starting_structure": "a calculated one from the Alexandria database"}, "values": {"mean_charges_e": {"Li": 0.92, "Sc": 1.82, "Cl": -0.76}, "mean_basin_volumes_Å3": {"Li": 3.7, "Sc": 10.6, "Cl": 30.4}}, "ground_state": {"method": "r²SCAN", "program": "our DFT code", "energy_above_hull_meV_per_atom": 0, "magnetic_order": "ferromagnetic", "kind_of_order_is_decided_in_this_method": false}, "notes_on_the_results": {"notes": ["The remaining notes are on the crystal's structure and ground state.", "The magnetic order is undecided, since the lowest states are too close to rank with confidence.", "The gap depends on the order: in r²SCAN and on the same k-points, another state, with opposed spins and no net moment, has a gap that is 0.07 eV wider.", "Without a U, the gap in r²SCAN of a compound with moments on an open d shell can be several times too narrow."]}, "run_times": {"this_property": ["Our DFT code, r²SCAN single point with Bader charges (9 atoms, 6×6×6 k-mesh, spin-polarised): 81 s on 4 vCPUs (Intel Xeon)."]}}